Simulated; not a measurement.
{"material": "amorphous SiO₂/largely crystalline HfO₂ with an oxide layer of 75% P and 25% Ba", "family": "dipole layers between amorphous silica and largely crystalline hafnia", "design": {"dopant": "P", "codopant": "Ba", "share": 25}, "added_cations_1e14_per_cm2": {"Ba": 1.81, "P": 5.44}, "method": "Learned potentials made this structure. NEP89 quenched the two films, and PET-MAD relaxed them, and then, with every mass set to 25 u, melted the middle of the stack at 5000 K, held it at 3200 K for 4.5 ps, cooled it to 1400 K in 9 ps and then to 100 K, and relaxed it. r²SCAN at 500 eV (PAW, Γ point, dipole correction) then relaxed it for up to 12 steps, towards 0.12 eV/Å. Atoms tagged 0 stayed where the potentials put them, and those tagged 2 moved as one body. The undoped stacks' and crystalline oxides' values were calculated beforehand in the DFT code, with the same PAW files. A threshold shift is the vacuum step of a blank, which is the same stack with a layer of HfO₂, less this stack's. In trials with P alone, no chain of bonds joined the silica to the hafnia in 3 of 16 cells. The shift of such a cell is that of two separate faces with the oxide between them, and not of a bonded gate stack.", "check_against_measurements": "This method missed its check: for six elements, differences between mean shifts were 0.32 V off, where 0.25 was allowed and predicting no change gives 0.44. That supports a large change's direction, and not its size. The other quantities are unchecked. No measured shift was compared for Ba. No measured shift was compared for P.", "limits": "There is no silicon channel, gate metal or fixed charge, and the layer was put at the interface by hand. The potentials have no explicit long-range electrostatics. PET-MAD's energies favour large dipoles more than r²SCAN's do, so it probably exaggerates differences between layers. The slab's free faces can set its gap. The melt's height is fixed by an assumed volume for each oxide, which the added thickness mostly repeats.", "note": "This is one small glass. Its step scatters from glass to glass by 0.6 to 1.2 V, depending on the layer, so only the mean of many is a prediction. A state's shares are as the DFT code divides it among the atoms, and another division would give other shares.", "zero_of_the_shifts": "The blank only adds HfO₂ to HfO₂, which should shift nothing, yet its vacuum step lies 0.26 ± 0.05 V from that of the stack with no layer, for an unknown cause. So the zero of these shifts is unsure by about that much, and those from the blank were mostly more negative than the measured ones.", "threshold_shift_of_all_cells_V": {"mean": -0.817, "standard_error": 0.097, "cells": 127, "mean_from_the_stack_with_no_layer": -0.553}, "r2SCAN": {"vacuum_step_hafnia_less_silica_eV": 1.182, "slab_gap_eV": 3.048, "highest_filled_state_shares": {"O": 0.95, "Si": 0.0, "Hf": 0.05, "Ba": 0.0, "P": 0.0}, "lowest_empty_state_shares": {"O": 0.71, "Si": 0.27, "Hf": 0.0, "Ba": 0.01, "P": 0.0}, "threshold_shift_V": -3.088, "largest_force_left_eV_per_angstrom": 0.56, "dopants": {"Ba": {"effective_coordination_number": 4.85, "oxygen_bond_angstrom": 2.62, "share_of_its_oxygens_on_Si": 0.09, "share_of_its_oxygens_on_Hf": 0.36}, "P": {"effective_coordination_number": 3.89, "oxygen_bond_angstrom": 1.536, "share_of_its_oxygens_on_Si": 0.09, "share_of_its_oxygens_on_Hf": 0.55}}, "Si_O_Si_bridges": 47, "oxygens_on_one_Si": 2, "O_O_bonds": 0}, "structure_from_the_learned_potentials": {"cell_angstrom": [10.5, 10.5, 30.0], "elements": "O O O O O Si O Si O O O O Si O Si O Si O Si O O O O Si O Si Si Si O Si O O O Si O Si Si O Si Si O O Si O O Si O Si O O O O O O O Si Si O O O O Si O O O O O O Si O O Si O Hf O O O O Hf Hf O O Hf O O Hf O O Hf O Hf O O O O O Hf O Hf O O O O O O O Hf O O O Hf Hf Hf O O Hf O Hf Hf O O O Hf Hf Hf O O O O O O Hf Hf Hf O O Hf O O O O O O Hf O O O O Ba P O O P O O O P O O Ba P O P O P O O O O", "tags": "0001011101010110011000000001011011100000001011011100110001011111101111011222212112112211212122221211222212212112211212122211112221121112111112121111111111111111111111111", "positions_angstrom": [[1.98, 3.914, 7.84], [7.871, 2.614, 7.958], [5.545, 5.747, 6.462], [4.791, 7.801, 9.977], [4.013, 0.08, 5.882], [2.75, 2.215, 11.256], [3.424, 5.483, 10.297], [0.912, 4.584, 11.652], [9.98, 6.447, 5.08], [8.518, 2.343, 12.559], [4.756, 4.007, 8.23], [6.159, 1.452, 12.149], [0.583, 4.335, 8.57], [6.901, 9.298, 10.005], [4.02, 8.676, 11.117], [0.914, 9.46, 8.819], [7.845, 2.907, 6.343], [1.606, 3.156, 11.863], [2.091, 10.483, 9.403], [8.814, 4.104, 5.822], [8.344, 1.584, 5.507], [6.611, 7.559, 8.139], [1.002, 4.284, 5.426], [5.262, 9.753, 6.498], [1.362, 9.98, 6.306], [8.335, 0.04, 6.03], [10.143, 5.045, 5.921], [7.72, 1.152, 11.763], [5.351, 8.254, 5.874], [6.245, 5.775, 11.795], [6.804, 0.108, 18.002], [2.798, 0.661, 8.133], [9.969, 4.59, 12.402], [6.764, 8.924, 11.579], [3.587, 1.57, 12.493], [9.176, 7.733, 5.719], [5.084, 4.227, 6.66], [10.095, 8.07, 7.015], [2.203, 3.553, 6.252], [0.196, 9.522, 7.371], [6.27, 3.27, 6.092], [4.989, 9.603, 8.085], [4.994, 1.518, 13.279], [9.394, 0.018, 7.285], [8.271, 1.319, 10.219], [4.511, 4.367, 9.785], [2.123, 1.965, 5.947], [3.315, 6.102, 11.814], [7.84, 10.026, 12.23], [5.914, 4.996, 10.385], [6.756, 10.362, 6.369], [8.835, 9.25, 5.101], [3.07, 7.696, 11.926], [3.284, 8.971, 15.264], [10.26, 2.956, 8.742], [2.582, 0.539, 6.534], [6.294, 7.138, 6.592], [3.146, 9.721, 10.329], [7.734, 7.048, 5.911], [4.777, 5.828, 12.532], [8.46, 3.841, 10.375], [8.558, 3.899, 12.003], [7.34, 4.83, 12.533], [1.926, 5.574, 12.435], [1.776, 1.218, 10.403], [10.331, 5.324, 7.523], [3.914, 2.979, 10.409], [0.737, 4.961, 10.067], [8.743, 2.637, 9.312], [5.292, 2.778, 14.312], [3.7, 4.014, 5.844], [5.823, 8.601, 9.025], [5.057, 4.184, 16.39], [1.795, 7.304, 23.392], [5.293, 0.621, 24.92], [0.045, 0.935, 23.093], [5.292, 3.428, 24.858], [1.787, 4.806, 21.191], [8.796, 2.054, 23.387], [5.184, 0.698, 19.438], [1.692, 1.223, 17.296], [1.793, 0.622, 24.915], [3.515, 3.548, 20.682], [2.857, 10.33, 20.227], [5.296, 8.681, 24.866], [5.296, 7.305, 23.396], [0.068, 5.173, 19.256], [10.474, 2.379, 19.229], [3.546, 9.97, 24.491], [1.912, 8.95, 17.929], [0.046, 9.972, 24.489], [5.297, 4.583, 19.893], [3.544, 0.936, 23.1], [8.795, 5.869, 24.917], [5.29, 5.868, 24.92], [7.049, 8.713, 22.915], [1.789, 1.174, 19.32], [0.044, 6.188, 23.098], [3.765, 8.346, 17.381], [5.387, 7.485, 21.292], [1.793, 5.868, 24.913], [3.544, 6.188, 23.097], [1.791, 3.428, 24.852], [7.044, 6.189, 23.104], [2.83, 4.573, 18.935], [3.538, 3.458, 22.902], [0.042, 4.717, 24.482], [5.487, 10.159, 21.075], [0.044, 8.708, 22.912], [4.794, 9.208, 18.93], [10.498, 3.682, 20.784], [3.541, 4.718, 24.484], [5.293, 2.054, 23.391], [8.282, 10.161, 20.518], [3.305, 6.492, 16.776], [7.046, 9.971, 24.496], [5.163, 2.374, 21.303], [1.793, 2.053, 23.384], [6.985, 8.741, 20.842], [1.798, 8.679, 24.861], [8.793, 3.43, 24.856], [0.04, 3.459, 22.899], [1.793, 6.221, 19.786], [4.36, 5.352, 17.932], [8.758, 1.167, 19.472], [0.324, 0.686, 15.221], [7.043, 3.462, 22.905], [7.045, 0.939, 23.106], [8.796, 8.68, 24.869], [8.839, 2.321, 21.213], [3.668, 2.082, 19.191], [7.043, 4.719, 24.489], [6.822, 3.557, 20.793], [3.761, 8.608, 20.744], [8.557, 7.406, 21.248], [8.799, 0.622, 24.917], [8.979, 6.44, 19.602], [1.75, 2.309, 21.087], [2.051, 7.533, 21.25], [6.899, 2.086, 19.468], [6.116, 2.037, 16.624], [3.553, 8.712, 22.91], [8.032, 5.881, 17.778], [8.796, 7.308, 23.397], [2.792, 1.041, 15.084], [7.373, 3.811, 15.348], [7.602, 7.859, 16.213], [7.583, 7.924, 18.862], [9.671, 3.917, 16.659], [6.017, 3.28, 15.629], [10.018, 8.838, 17.116], [5.23, 9.29, 12.023], [1.412, 1.531, 15.818], [0.207, 7.676, 19.193], [5.705, 6.951, 17.542], [8.561, 1.657, 17.343], [7.29, 0.939, 16.814], [6.954, 7.305, 11.825], [4.346, 10.446, 16.798], [9.316, 9.246, 14.783], [0.415, 8.954, 18.29], [0.145, 10.249, 19.11], [7.227, 7.208, 17.487], [3.534, 7.1, 19.193], [3.813, 10.386, 15.378], [8.492, 4.741, 20.556], [7.496, 0.295, 15.491], [1.276, 3.007, 15.588], [4.895, 0.221, 14.292]]}, "structure_after_r2SCAN": {"cell_angstrom": [10.5, 10.5, 30.0], "elements": "O O O O O Si O Si O O O O Si O Si O Si O Si O O O O Si O Si Si Si O Si O O O Si O Si Si O Si Si O O Si O O Si O Si O O O O O O O Si Si O O O O Si O O O O O O Si O O Si O Hf O O O O Hf Hf O O Hf O O Hf O O Hf O Hf O O O O O Hf O Hf O O O O O O O Hf O O O Hf Hf Hf O O Hf O Hf Hf O O O Hf Hf Hf O O O O O O Hf Hf Hf O O Hf O O O O O O Hf O O O O Ba P O O P O O O P O O Ba P O P O P O O O O", "tags": "0001011101010110011000000001011011100000001011011100110001011111101111011222212112112211212122221211222212212112211212122211112221121112111112121111111111111111111111111", "positions_angstrom": [[1.98, 3.914, 7.84], [7.871, 2.614, 7.958], [5.545, 5.747, 6.462], [4.744, 7.787, 9.941], [4.013, 0.08, 5.882], [2.729, 2.196, 11.216], [3.4, 5.475, 10.304], [0.896, 4.561, 11.648], [9.98, 6.447, 5.08], [8.484, 2.307, 12.528], [4.756, 4.007, 8.23], [6.169, 1.342, 11.939], [0.583, 4.335, 8.57], [6.877, 9.279, 9.985], [3.998, 8.657, 11.106], [0.914, 9.46, 8.819], [7.845, 2.907, 6.343], [1.618, 3.155, 11.846], [2.084, 10.483, 9.406], [8.814, 4.104, 5.822], [8.344, 1.584, 5.507], [6.611, 7.559, 8.139], [1.002, 4.284, 5.426], [5.262, 9.753, 6.498], [1.362, 9.98, 6.306], [8.335, 0.04, 6.03], [10.143, 5.045, 5.921], [7.763, 1.085, 11.712], [5.351, 8.254, 5.874], [6.228, 5.758, 11.798], [6.878, -0.314, 17.436], [2.798, 0.661, 8.133], [9.947, 4.56, 12.378], [6.766, 8.901, 11.561], [3.607, 1.486, 12.363], [9.176, 7.733, 5.719], [5.084, 4.227, 6.66], [10.095, 8.07, 7.015], [2.203, 3.553, 6.252], [0.196, 9.522, 7.371], [6.27, 3.27, 6.092], [4.989, 9.603, 8.085], [5.034, 1.441, 13.109], [9.394, 0.018, 7.285], [8.374, 1.265, 10.182], [4.488, 4.363, 9.786], [2.123, 1.965, 5.947], [3.291, 6.09, 11.827], [7.881, 9.964, 12.157], [5.889, 4.981, 10.387], [6.756, 10.362, 6.369], [8.835, 9.25, 5.101], [3.035, 7.682, 11.902], [3.649, 8.758, 15.064], [10.26, 2.956, 8.742], [2.582, 0.539, 6.534], [6.294, 7.138, 6.592], [3.134, 9.725, 10.332], [7.734, 7.048, 5.911], [4.757, 5.827, 12.527], [8.433, 3.808, 10.365], [8.53, 3.858, 11.998], [7.335, 4.823, 12.516], [1.887, 5.575, 12.436], [1.723, 1.224, 10.365], [10.331, 5.324, 7.523], [3.872, 2.971, 10.351], [0.729, 4.96, 10.06], [8.754, 2.615, 9.311], [5.382, 2.748, 14.026], [3.7, 4.014, 5.844], [5.799, 8.585, 9.023], [5.131, 3.817, 16.254], [1.614, 6.908, 23.067], [5.112, 0.225, 24.594], [-0.136, 0.538, 22.768], [5.111, 3.032, 24.532], [1.594, 4.335, 20.896], [8.615, 1.658, 23.062], [5.099, 0.221, 18.638], [1.51, 1.009, 16.926], [1.612, 0.225, 24.59], [3.326, 3.02, 20.396], [2.178, 9.667, 19.97], [5.115, 8.285, 24.541], [5.115, 6.909, 23.071], [-0.104, 4.777, 18.941], [10.308, 1.944, 18.948], [3.365, 9.573, 24.166], [1.666, 8.48, 17.388], [-0.134, 9.575, 24.164], [5.164, 4.14, 19.509], [3.363, 0.539, 22.774], [8.614, 5.472, 24.592], [5.109, 5.471, 24.594], [6.868, 8.317, 22.589], [1.566, 0.677, 19.0], [-0.136, 5.791, 22.772], [3.478, 7.738, 16.913], [5.202, 7.155, 20.935], [1.612, 5.471, 24.588], [3.363, 5.792, 22.772], [1.61, 3.032, 24.527], [6.863, 5.793, 22.779], [2.655, 4.048, 18.65], [3.357, 3.061, 22.577], [-0.139, 4.321, 24.157], [5.295, 9.791, 20.369], [-0.137, 8.312, 22.586], [4.343, 8.816, 18.388], [10.296, 3.272, 20.473], [3.36, 4.322, 24.158], [5.112, 1.657, 23.065], [8.185, 9.756, 20.197], [3.043, 5.897, 16.457], [6.865, 9.575, 24.17], [5.029, 2.068, 21.035], [1.612, 1.657, 23.058], [6.836, 8.386, 20.563], [1.617, 8.283, 24.536], [8.612, 3.033, 24.531], [-0.141, 3.063, 22.574], [1.629, 5.76, 19.522], [4.227, 4.877, 17.774], [8.586, 0.738, 19.099], [0.413, -0.361, 15.067], [6.862, 3.066, 22.579], [6.864, 0.542, 22.781], [8.615, 8.284, 24.544], [8.605, 1.924, 20.857], [3.496, 1.449, 18.947], [6.862, 4.322, 24.163], [6.685, 3.082, 20.455], [3.537, 8.231, 20.359], [8.369, 6.996, 20.903], [8.618, 0.226, 24.592], [8.796, 6.074, 19.249], [1.587, 1.849, 20.756], [1.936, 7.049, 20.956], [6.732, 1.646, 19.033], [6.267, 1.696, 16.147], [3.372, 8.315, 22.584], [7.84, 5.562, 17.425], [8.615, 6.911, 23.072], [2.655, 0.619, 14.73], [7.465, 3.674, 15.158], [7.235, 7.548, 15.895], [7.31, 7.563, 18.553], [9.86, 3.554, 16.489], [6.133, 3.077, 15.397], [9.787, 7.911, 16.782], [5.226, 9.232, 11.997], [1.18, 0.864, 15.439], [0.102, 7.314, 18.987], [5.46, 6.523, 17.236], [8.626, 1.308, 16.951], [7.429, 0.589, 16.319], [6.949, 7.278, 11.79], [4.252, 10.609, 16.612], [9.158, 8.497, 14.471], [0.195, 8.419, 17.862], [-0.164, 9.826, 18.411], [6.971, 6.848, 17.179], [3.347, 6.618, 18.856], [3.874, 10.266, 15.207], [8.314, 4.35, 20.172], [7.691, -0.003, 14.984], [0.696, 2.159, 14.844], [4.964, 0.189, 14.155]]}, "run_times": ["melt and quench of 2 cells with the learned potential PET-MAD, 64 runs (169 atoms): 2,009 to 7,471 s each on 4 vCPUs (AMD EPYC, Intel Xeon).", "r²SCAN relaxation, 128 runs (169 atoms): 152 to 1,384 s each on 16 vCPUs (AMD EPYC, Intel Xeon).", "HSE06 single point, 4 runs (169 atoms): 619 to 763 s each on 16 vCPUs (AMD EPYC)."]}